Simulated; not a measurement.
{"formula": "La8Sn5Sb", "space_group": "I-4", "property": "plasma frequency and Fermi velocity", "method": {"name": "r²SCAN", "program": "The DFT code and BoltzTraP2 26.3.1", "known_error": "In our tests on 28 metals, its plasma frequencies missed the measured ones by 13% in the median and were mostly too high, most of all in the magnets Fe and FeSn, at 1.7 and 2.6 times the measured."}, "notes": ["BoltzTraP2 interpolated the bands from 186 irreducible k-points. The sums over the Fermi surface are at 300 K, without spin–orbit coupling. The plasma frequency is Drude's, unscreened. All electrons are taken to have one mean free path λ, which isn't calculated. Correlations that make electrons heavier are left out."], "structure": {"cell": {"a": 9.828, "c": 9.819}, "sites": [["La", "8g", 0.0695, 0.319, 0.9433], ["La", "8g", 0.0708, 0.1801, 0.3054], ["Sn", "2a", 0, 0, 0], ["Sn", "8g", 0.1255, 0.2493, 0.6246], ["Sb", "2c", 0, 0.5, 0.25]], "relaxed_in": "r²SCAN", "starting_structure": "a calculated one from the Alexandria database"}, "values": {"plasma_frequency_eV": 1.23, "rms_fermi_velocity_1e5_m_per_s": 1.39, "resistivity_times_mean_free_path_1e-16_ohm_m2": 50.0, "lowest_plasma_frequency_eV": 1.21, "highest_plasma_frequency_eV": 1.24, "resistivity_times_mean_free_path_along_best_axis_1e-16_ohm_m2": 48.8, "resistivity_times_mean_free_path_along_worst_axis_1e-16_ohm_m2": 52.4}, "ground_state": {"method": "r²SCAN", "program": "dft", "energy_above_hull_meV_per_atom": 2, "magnetic_order": "none"}, "notes_on_the_results": {"notes": ["The plasma frequency is 1.24 eV in the ab plane and 1.21 along c, with a root mean square of 1.23. On their own k-mesh, these sums have 1.02 states per eV and atom at the Fermi level.", "The resistivity times λ is 48.8 × 10⁻¹⁶ Ω m² in the ab plane and 52.4 along c, with a harmonic mean of 50.0."]}, "run_times": {"this_property": ["r²SCAN single point with band energies, 5 runs (14 atoms, 96 k-points): from 29 s (bands at 32 k-points) to 1.8 min (bands at 320 k-points) on 16 vCPUs (AMD EPYC), summing to 5.8 min.", "BoltzTraP2, band interpolation and Boltzmann transport, 3 runs (14 atoms, 9 bands): from 3 s (32 irreducible k-points) to 3 s (186 irreducible k-points) on 4 vCPUs (AMD EPYC), summing to 9 s.", "Together these used 94 vCPU-minutes."]}}